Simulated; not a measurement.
{"formula": "CsInPuSe3", "space_group": "P2_1/m", "property": "plasma frequency and Fermi velocity", "method": {"name": "r²SCAN+rVV10", "program": "The DFT code and BoltzTraP2 26.3.1", "known_error": "In our tests on 28 metals, its plasma frequencies missed the measured ones by 13% in the median and were mostly too high, most of all in the magnets Fe and FeSn, at 1.7 and 2.6 times the measured."}, "notes": ["BoltzTraP2 interpolated the bands from 1024 irreducible k-points. The sums over the Fermi surface are at 300 K, without spin–orbit coupling. The plasma frequency is Drude's, unscreened. All electrons are taken to have one mean free path λ, which isn't calculated. Correlations that make electrons heavier are left out.", "In reality an actinide's 5f bands are much changed by spin–orbit coupling and by correlation, which are left out, so these figures are only a rough guide wherever those bands reach the Fermi level.", "These are the figures of the magnetic order that is given, and can change much with that order.", "The remaining notes are on the crystal's structure and ground state.", "A partly filled 5f shell has several states in r²SCAN, and a calculation can end in one that is up to 0.1 eV per atom above the lowest, with another gap and another ranking of the magnetic orders.", "r²SCAN puts the filled 5f levels of plutonium too high and the empty ones too low, which can close a gap, and then makes its magnetic order unreliable.", "r²SCAN+rVV10 can give a metal moments that are too large, or that the real one lacks, and can choose the wrong order."], "caution": "Some of these results are doubtful; see the notes after them.", "values": {"plasma_frequency_eV": 1.11, "rms_fermi_velocity_1e5_m_per_s": 1.95, "resistivity_times_mean_free_path_1e-16_ohm_m2": 125, "lowest_plasma_frequency_eV": 0.13, "highest_plasma_frequency_eV": 1.88, "resistivity_times_mean_free_path_along_best_axis_1e-16_ohm_m2": 45.8, "resistivity_times_mean_free_path_along_worst_axis_1e-16_ohm_m2": null, "spin_polarisation_of_current_percent": -30}, "structure": {"cell": {"a": 9.164, "b": 4.081, "c": 11.488, "beta": 107.7}, "sites": [["Cs", "2e", 0.2416, 0.25, 0.2845], ["In", "2e", 0.1214, 0.25, 0.5723], ["Pu", "2e", 0.6511, 0.25, 0.1519], ["Se", "2e", 0.1116, 0.25, 0.8015], ["Se", "2e", 0.5808, 0.25, 0.8917], ["Se", "2e", 0.6701, 0.25, 0.41]], "relaxed_in": "r²SCAN+rVV10", "starting_structure": "a calculated one from the Alexandria database"}, "ground_state": {"method": "r²SCAN+rVV10", "program": "dft", "energy_above_hull_meV_per_atom": 77, "magnetic_order": "ferromagnetic", "kind_of_order_is_decided_in_this_method": false}, "notes_on_the_results": {"notes": ["The plasma frequency is 1.88 eV along b, 0.36 at 3° from [101] and 0.13 at 11° from [10−1], with a root mean square of 1.11.", "The resistivity times λ is 45.8 × 10⁻¹⁶ Ω m² along b, 499 along [101] and 4900 at 12° from [10−1], with a harmonic mean of 125. A product of over 999 isn't given as a value, since it is only rough, and the k-mesh's noise can make it far too low.", "The mean plasma frequency is 0.66 eV for the majority spin and 0.89 eV for the minority spin, which add in squares. In these sums the two spins have 0.39 and 0.03 states per eV and atom, with root-mean-square velocities of 1.20 and 6.31 × 10⁵ m/s. With one relaxation time, the current's spin polarisation is 30%, in favour of the minority spin.", "A plasma frequency under 0.2 eV may be mostly the k-mesh's noise.", "Its free electrons move almost only along one direction. Such a metal often opens a gap by a Peierls distortion, which needs a larger cell or less symmetry than the relaxation allows.", "The remaining notes are on the crystal's structure and ground state.", "The ground state's moments on plutonium are the spins alone, without the orbital moments that spin–orbit coupling brings. The real moments on plutonium, and their order, may be quite different, or they may vanish.", "The magnetic order is undecided, since the lowest states are too close to rank with confidence."]}, "run_times": {"this_property": ["r²SCAN+rVV10 single point with band energies, 8 runs (12 atoms, 240 k-points, spin-polarised): from 3.1 min (bands at 59 k-points) to 12 min (bands at 512 k-points) on 16 vCPUs (Intel Xeon), summing to 46 min.", "BoltzTraP2, band interpolation and Boltzmann transport, 4 runs (12 atoms, 7 bands): from 3 s (59 irreducible k-points) to 9 s (1,024 irreducible k-points) on 4 vCPUs (AMD EPYC), summing to 18 s.", "Together these used 12 vCPU-hours."]}}